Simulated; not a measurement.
{"formula": "KNpH2Br8", "space_group": "P-1", "property": "Mössbauer parameters", "of": {"nucleus": "237Np"}, "method": {"name": "r²SCAN+rVV10", "program": "dft", "known_error": "In our tests its isomer shifts missed 6 measured ones by 6 mm/s on average, of a range of 92."}, "notes": ["The parameters are for atoms at rest. They are calculated with harder PAW data than usual. Velocities are for the γ ray of 59.54 keV. The coupling is eQVzz, for the ground level's tabulated quadrupole moment Q of +3886 mb (Stone, IAEA, INDC(NDS)-0833, 2021).", "The isomer shift is against NpAl₂, from the density at the nucleus by a straight line that is fitted to the measured shifts of 6 sites. So few sites, of which only one is in a metal, make the known error itself unsure. The one of Np(VI) was missed by 16 mm/s when it was left out of the fit. We haven't compared this nucleus's calculated couplings with measured ones.", "Spin–orbit coupling is left out, which can move the gradients at and beside Np. In our tests it moved some heavy elements' by next to nothing, and Bi's in Bi₂Se₃ by over half.", "The gradients are those of the magnetic state, whose order, uneven filling of the orbitals or slight distortion can give a site a gradient or an asymmetry that the structure's symmetry forbids.", "The remaining notes are on the crystal's structure and ground state.", "A partly filled 5f shell has several states in r²SCAN, and a calculation can end in one that is up to 0.1 eV per atom above the lowest, with another gap and another ranking of the magnetic orders.", "The ground state's moments on neptunium are the spins alone, without the orbital moments that spin–orbit coupling brings. The real moments on neptunium, and their order, may be quite different, or they may vanish.", "r²SCAN puts the filled 5f levels of neptunium too high and the empty ones too low, so the real gap may be much wider than r²SCAN's, as it was by 1.5 to 2 eV in our tests of three dioxides.", "With spin–orbit coupling a gap in r²SCAN+rVV10 is usually too narrow, so it needn't be nearer the real one than the gap without.", "r²SCAN+rVV10 can choose the wrong magnetic order, or give one to a crystal that really has none."], "caution": "The crystal's structure or ground state is in some doubt; see the notes after the results.", "structure": {"cell": {"a": 6.666, "b": 7.026, "c": 9.163, "alpha": 113.66, "beta": 94.06, "gamma": 102.55}, "sites": [["K", "1a", 0, 0, 0], ["Np", "1b", 0, 0, 0.5], ["H", "2i", 0.4594, 0.536, 0.8018], ["Br", "2i", 0.0624, 0.7158, 0.2166], ["Br", "2i", 0.1442, 0.787, 0.651], ["Br", "2i", 0.3849, 0.2535, 0.5463], ["Br", "2i", 0.5077, 0.7322, 0.9509]], "relaxed_in": "r²SCAN+rVV10", "starting_structure": "a calculated one from the Alexandria database"}, "values": {"sites": {"Np": {"isomer_shift_mm_per_s": -19, "quadrupole_coupling_mm_per_s": null}}}, "ground_state": {"method": "r²SCAN+rVV10", "program": "dft", "energy_above_hull_meV_per_atom": 41, "magnetic_order": "ferrimagnetic"}, "notes_on_the_results": {"notes": ["At Np the calculation gives a quadrupole coupling eQVzz of +16.96 to +17.52 mm/s, from Vzz = +8.67 to +8.95 and η = 0.41 to 0.78, with Vzz in 10²¹ V/m².", "No quadrupole coupling is given as a value, since the f shell may be partly filled, and this calculation can't be relied on for which of its orbitals are filled.", "No hyperfine field is given, since at Np it usually comes mostly from the 5f electrons' orbital moment, which needs spin–orbit coupling.", "The remaining notes are on the crystal's structure and ground state.", "Its opposed Np moments are equal, as in an antiferromagnet, and it counts as ferrimagnetic only because the cell that was calculated lacks the symmetry that relates their sites in the structure that is given.", "In its magnetic order, a distortion shifts atoms by up to 0.02 Å, which is averaged out in the structure that is given."]}, "run_times": {"this_property": ["r²SCAN+rVV10 single point with electric field gradients, with its SCF unconverged (24 atoms, 60 k-points, spin-polarised, 800 eV cutoff): 26 min on 16 vCPUs (AMD EPYC).", "r²SCAN+rVV10 single point with electric field gradients (24 atoms, 60 k-points, spin-polarised, 800 eV cutoff): 34 min on 32 vCPUs (Intel Xeon).", "Together these used 25 vCPU-hours."]}}